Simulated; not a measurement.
{"formula": "CaSb2H2F14", "space_group": "P2_1/c", "property": "effective masses", "method": {"name": "r²SCAN without spin–orbit coupling or phonons, as the bare bands' conductivity masses, averaged over each edge's carriers at 300 K", "program": "The DFT code and BoltzTraP2 26.3.1", "known_error": "We have no test on bands as narrow as its holes', whose masses depend strongly on the functional, and whose real carriers often hop as small polarons, while in our tests the electrons' masses of 12 semiconductors were 8% off HSE06's."}, "notes": ["A carrier's mass is the harmonic mean over directions.", "The distance to the next band is the least at one k-point, among the states within 0.1 eV of the edge.", "A density-of-states mass gives the effective density of states at 300 K, and can lie under the conductivity mass where a band isn't parabolic.", "Values are capped at 50 mₑ. A heavier mass is only rough, and the interpolation's noise can make it far too light.", "Coordinates of k are in the reciprocal axes of the conventional cell.", "The remaining notes are on the crystal's structure and ground state.", "The gap of a halide in r²SCAN is typically 25 to 35% too narrow, by our tests."], "structure": {"cell": {"a": 9.206, "b": 10.904, "c": 12.252, "beta": 119.14}, "sites": [["Ca", "4e", 0.1127, 0.2492, 0.2903], ["Sb", "2a", 0, 0, 0], ["Sb", "2c", 0, 0, 0.5], ["Sb", "4e", 0.406, 0.7167, 0.4113], ["H", "4e", 0.3263, -0.0032, 0.3648], ["H", "4e", 0.4058, 0.245, 0.734], ["F", "4e", 0.0028, 0.1411, 0.0941], ["F", "4e", 0.0147, 0.0907, 0.6393], ["F", "4e", 0.0457, 0.145, 0.4337], ["F", "4e", 0.0474, 0.0983, 0.8921], ["F", "4e", 0.1776, 0.7491, 0.2947], ["F", "4e", 0.227, 0.521, 0.6065], ["F", "4e", 0.2264, 0.5336, 0.0891], ["F", "4e", 0.2487, 0.0638, 0.3386], ["F", "4e", 0.3055, 0.2111, 0.7271], ["F", "4e", 0.3602, 0.201, 0.9782], ["F", "4e", 0.3585, 0.5496, 0.4005], ["F", "4e", 0.3686, 0.7405, 0.5459], ["F", "4e", 0.4437, 0.6101, 0.9078], ["F", "4e", 0.4515, 0.7008, 0.2766]], "relaxed_in": "r²SCAN", "starting_structure": "a measured one from the Crystallography Open Database"}, "values": {"electron_mass_mₑ": 0.97, "electron_masses_by_direction_mₑ": {"at 10° from c": 0.91, "along b": 0.99, "at 10° from the normal to the bc plane": 1.0}, "electron_density_of_states_mass_mₑ": 0.94, "effective_density_of_conduction_states_at_300_K_per_cm3": 2.3e+19, "conduction_bottom_at": "Γ", "distance_to_the_next_conduction_band_eV": 0.44, "hole_mass_mₑ": "over 50", "hole_masses_by_direction_mₑ": {"at 7° from a": "over 50", "along b": "over 50", "at 7° from the normal to the ab plane": "over 50"}, "hole_density_of_states_mass_mₑ": 21, "effective_density_of_valence_states_at_300_K_per_cm3": 2.4e+21, "valence_top_at": "zone-boundary point k = (0.5, 0, 0)", "distance_to_the_next_valence_band_eV": 0.0}, "ground_state": {"method": "r²SCAN", "program": "dft", "energy_above_hull_meV_per_atom": 0, "magnetic_order": "none"}, "notes_on_the_results": {"notes": ["Holes, whose edge lies at the zone-boundary point k = (0.5, 0, 0): 82 mₑ at 7° from a, 210 along b and 360 at 7° from the normal to the ab plane, with a harmonic mean of 150. Their density-of-states mass, with all bands and valleys, is 20.8 mₑ. At the edge's own wavevector, the next band lies 0.01 eV lower. Among the states within 0.1 eV of the edge, that vertical distance falls to zero."]}, "run_times": {"this_property": ["r²SCAN single point with band energies, 8 runs (76 atoms, 12 k-points): from 9 s (bands at 5 k-points) to 6.3 min (bands at 160 k-points) on 16 vCPUs, summing to 19 min.", "BoltzTraP2, band interpolation and Boltzmann transport (76 atoms, 28 bands, 390 irreducible k-points): 11 s on 4 vCPUs (Intel Xeon).", "Together these used 5.1 vCPU-hours."]}}